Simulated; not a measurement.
{"formula": "CaMn2As2", "space_group": "I4/mmm", "property": "refractive index and optical absorption", "method": {"name": "r²SCAN by independent particles, moved to HSE06's gap, without excitons, local fields, phonons or spin–orbit coupling", "program": "dft", "known_error": "We have no test on magnets, and in our tests on 54 other crystals with direct gaps over 1.2 eV, it missed the refractive index measured below the gap by 3% on average."}, "notes": ["In a magnet one shift for all transitions is crude, and those within an ion's own shell, which colour many such crystals, are missing.", "HSE06 can hold up moments and open a false gap in a compound that is really a metal, as many with one d electron or a mixed valence are.", "The onsets share the error of HSE06's gap. In our tests on 44 magnetic insulators of 3d metals, HSE06 missed the measured gap, mostly an edge of absorption, by 0.7 eV on average, and was usually too wide.", "Coordinates of k are in the reciprocal axes of the conventional cell.", "The remaining notes are on the crystal's structure and ground state.", "r²SCAN can choose the wrong magnetic order, or give one to a crystal that really has none."], "caution": "Some of these results are doubtful; see the notes after them.", "structure": {"cell": {"a": 4.005, "c": 12.754}, "sites": [["Ca", "2a", 0, 0, 0], ["Mn", "4d", 0, 0.5, 0.25], ["As", "4e", 0, 0, 0.3704]], "relaxed_in": "r²SCAN", "starting_structure": "a calculated one from the Alexandria database"}, "values": {"refractive_index_at_long_wavelengths": 3.62, "electronic_permittivity": 13.1, "refractive_index_at_589_nm": 4.0, "refractive_index_at_589_nm_by_polarisation": {"across c": 3.75, "along c": 4.47}, "birefringence_at_long_wavelengths": 0.294, "birefringence_at_589_nm": 0.715, "abbe_number": null, "onset_of_direct_absorption_at_1_per_μm_eV": 1.3, "onset_above_band_gap_eV": 0.59, "onset_of_direct_absorption_at_10_per_μm_eV": 1.44, "direct_absorption_at_589_nm_per_μm": 21, "efficiency_of_an_ideal_solar_cell_0.5_μm_thick_by_direct_absorption_percent": 13.8}, "ground_state": {"method": "r²SCAN", "program": "dft", "energy_above_hull_meV_per_atom": 84, "magnetic_order": "antiferromagnetic"}, "notes_on_the_results": {"notes": ["Every transition is moved up by 0.43 eV, which makes the least direct gap 1.30 eV, as in HSE06. The band gap in HSE06 is 0.71 eV, and without phonons nothing is absorbed between the two.", "The transition across r²SCAN's least direct gap, at a point near k = (0, 0, 0.8), is allowed: its Kane energy 2|p|²/m is 1.84 eV, as a mean over polarisations (2.8 across c and 0.00 along c). That is summed over the 2 transitions within about 0.03 eV of the lowest.", "The polarisations' onsets lie close together: their spread, from where one reaches 1 per μm to where all do, is 0.04 eV.", "Up to 8 eV, the mean ε₂, smoothed by 0.1 eV, has peaks of 9.5 at 1.6 eV and 16 at 3.6 eV.", "Light of 589 nm lies above the direct gap, so the index there is the real part of a complex one, which we haven't tested and which can change fast with the wavelength. The mean index rises by 0.0141 from 656 to 486 nm, for an Abbe number of 213.2, which doesn't count, since the crystal absorbs at or near those wavelengths.", "Sunlight (AM1.5G) offers 60.2 mA/cm² above the band gap of 0.71 eV, of which a film 500 nm thick on a mirror, with no reflection at its front, absorbs 35.7 by direct transitions. With only the radiative loss of a perfect absorber with that gap, a film's efficiency would be 13.8%. With so indirect a gap a real film also absorbs with a phonon's help, as silicon does, and could be far more efficient.", "The remaining notes are on the crystal's structure and ground state.", "The crystal lies 84 meV per atom above another structure of this formula, one from the Materials Project in space group P-3m1.", "Calculated moments can open a gap as narrow as this crystal's in one that is really a metal, as r²SCAN's do in TaSe₂, though a real gap may also be wider."]}, "run_times": {"this_property": ["HSE06 single point with band energies (5 atoms, 75 k-points, bands at 9 k-points, spin-polarised): 26 s on 16 vCPUs (AMD EPYC).", "HSE06 single point (5 atoms, 75 k-points, spin-polarised): 11 s on 16 vCPUs (AMD EPYC).", "r²SCAN single point with independent-particle optics (5 atoms, 400 k-points, 200-point k-mesh for the optics, 71 bands, k·p interpolation between the k-points, spin-polarised): 58 s on 4 vCPUs (AMD EPYC).", "r²SCAN single point with independent-particle optics (5 atoms, 400 k-points, 1 k-point for the optics, 23 empty bands, spin-polarised): 36 s on 4 vCPUs (AMD EPYC).", "Together these used 16 vCPU-minutes."]}}